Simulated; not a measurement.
{"formula": "Y2OS2", "space_group": "P2_1/c", "property": "elastic stiffness", "method": {"name": "r²SCAN, from the stresses under strains of about 1% with the atoms relaxed, at 0 K", "program": "dft", "known_error": "In our tests of r²SCAN on semiconductors and insulators without moments, the bulk modulus was typically 6% from the measured one (167 crystals), and the shear modulus 4%, mostly too high (57)."}, "notes": ["The constants are the independent ones, in Voigt's notation, with x along a and y in the plane of a and b.", "The first three moduli are a polycrystal's, as Hill's means of Reuss's and Voigt's bounds, and they give the sound speeds and the Debye temperature. The hydrostatic bulk modulus is a single crystal's, in the limit of zero pressure. The minimum conductivity is Cahill's estimate of what vibrations alone would carry in the same solid fully disordered, at high temperature, and isn't the crystal's.", "An elastically stable crystal can still have unstable vibrations.", "The remaining notes are on the crystal's structure and ground state.", "The gap in r²SCAN is typically 20 to 30% too narrow, by our tests."], "caution": "The crystal's structure or ground state is in some doubt; see the notes after the results.", "values": {"bulk_modulus_GPa": 96.4, "shear_modulus_GPa": 46.5, "young_modulus_GPa": 120, "poisson_ratio": 0.29, "elastically_stable": true, "elastic_constants_GPa": {"C11": 150, "C12": 68.3, "C13": 56.2, "C22": 162, "C23": 81.0, "C33": 156, "C44": 51.2, "C55": 40.1, "C66": 58.4, "C15": -12.5, "C25": -2.0, "C35": -6.7, "C46": -1.1}, "density_g_per_cm3": 4.43, "hydrostatic_bulk_modulus_GPa": 95.2, "bulk_modulus_bounds_GPa": [95.2, 97.6], "shear_modulus_bounds_GPa": [45.6, 47.4], "universal_anisotropy_index": 0.22, "bulk_over_shear_modulus": 2.07, "young_moduli_along_x_y_z_GPa": [114, 107, 111], "linear_compressibilities_along_x_y_z_per_TPa": [4.32, 2.58, 3.6], "longitudinal_sound_speed_km_per_s": 5.98, "transverse_sound_speed_km_per_s": 3.24, "mean_sound_speed_km_per_s": 3.61, "debye_temperature_K": 401, "minimum_lattice_thermal_conductivity_W_per_m_K": 0.96}, "structure": {"cell": {"a": 8.282, "b": 6.89, "c": 6.866, "beta": 99.48}, "sites": [["Y", "4e", 0.0757, 0.1444, 0.3217], ["Y", "4e", 0.3612, 0.5541, 0.2497], ["O", "4e", 0.1166, 0.0872, 0.6494], ["S", "4e", 0.1801, 0.6335, 0.5758], ["S", "4e", 0.4241, 0.2234, 0.4694]], "relaxed_in": "r²SCAN", "starting_structure": "a measured one from the Crystallography Open Database"}, "ground_state": {"method": "r²SCAN", "program": "dft", "energy_above_hull_meV_per_atom": 11, "magnetic_order": "none"}, "notes_on_the_results": {"notes": ["The remaining notes are on the crystal's structure and ground state.", "Learned potentials relaxed some other structures of this formula and put them higher, and DFT didn't calculate them, so one may still be lower."]}, "run_times": {"this_property": ["r²SCAN relaxation in a fixed cell for the elastic constants, 9 runs (20 atoms, 54 k-points): from 12 s (3 steps) to 20 s (4 steps) on 16 vCPUs (AMD EPYC), summing to 2.5 min."]}}